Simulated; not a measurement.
{"formula": "Sr5Nb4O15", "space_group": "P-3c1", "property": "a calculation that gave no result", "of": {"calculation": "a search for hops corrected by DFT", "settings": {"ion": "Sr", "by": "interstitial", "directions": 1}}, "method": {"name": "a search for hops corrected by DFT, for the crystal as relaxed in r²SCAN", "program": "UPET 0.3.1, and the DFT code"}, "notes": ["The remaining notes are on the crystal's structure and ground state.", "In a wide-gap oxide of Ti, V, Nb, Ta, Mo or W, the gap in r²SCAN is typically 0 to 15% below the measured edge of absorption, by our tests."], "structure": {"cell": {"a": 5.671, "c": 22.955}, "sites": [["Sr", "2a", 0, 0, 0.25], ["Sr", "4d", "1/3", "2/3", 0.0297], ["Sr", "4d", "1/3", "2/3", 0.3584], ["Nb", "4c", 0, 0, 0.0906], ["Nb", "4d", "1/3", "2/3", 0.1972], ["O", "6f", 0.4571, 0, 0.25], ["O", "12g", 0.1025, 0.3322, 0.4444], ["O", "12g", 0.12, 0.3321, 0.6539]], "relaxed_in": "r²SCAN", "starting_structure": "a measured one from the Crystallography Open Database"}, "ground_state": {"method": "r²SCAN", "program": "dft", "energy_above_hull_meV_per_atom": 0, "magnetic_order": "none"}, "notes_on_the_results": {"notes": ["No barrier is given for interstitial Sr, since DFT didn't settle the saddle in 10 steps from the learned potential's structure. The search ran in the learned potential PET-OMat, in a supercell of 144 atoms that repeats every 9.8 Å, with the crystal's lattice held. The interstitial is made by adding Sr²⁺, against a uniform background charge. As the potential relaxes it in this supercell, without DFT, the interstitial can rest in several forms. Form A is a pair of Sr atoms 2.88 Å apart that share one Sr2 site. Form B, which is 0.37 eV higher, is a pair of Sr atoms 2.68 Å apart that share one Sr2 site. Form C, which is 0.43 eV higher, is a pair of Sr atoms 2.76 Å apart that share one Sr2 site (1 atom of O has moved 1.1 Å). In r²SCAN, form A is the lowest, and form B is 0.38 eV higher and form C is 0.46 eV higher. Energies are counted from the interstitial's lowest form, and the potential's values, in the same supercell, are in brackets. Those values, all of the potential's other figures below and the lengths of the hops come from structures that the potential relaxed and DFT didn't. The interstitial's hops calculated in r²SCAN are one from form A to form B, of 1.11 Å, with its saddle at 0.46 eV (0.43); one from form B to form C, of 1.34 Å, at 0.46 eV (0.45); one from form B to form C, in which 3 atoms move together, by 1.45, 1.27 and 1.16 Å, at 0.47 eV (0.44); one from form A to form C, in which 3 atoms move together, by 1.44, 1.16 and 1.10 Å, at 1.05 eV (0.48). DFT's steps broke off before they had settled the saddle at 1.05 eV, so that energy is only the last step's, and is no result. The potential's own energies, on structures that it relaxed and DFT didn't, give 0.48 eV in this supercell. DFT has no energy for the saddle that limits the path, so none of its figures counts as a value. Within one search, any second potential only recalculates the energies, with no atom moved, and its figures aren't given here."]}, "run_times": {"this_calculation": ["The learned potential PET-MAD, relaxations and nudged elastic bands for an interstitial's hops, then single points of the smaller cell in PET-OMat (145 atoms, at least 4 paths, minima and saddles relaxed again with 289 atoms): 27 min on 16 vCPUs (AMD EPYC).", "The learned potential PET-OMat, relaxations and nudged elastic bands for an interstitial's hops, then single points of the smaller cell in PET-MAD (145 atoms, at least 7 paths, minima and saddles relaxed again with 289 atoms): 24 min on 16 vCPUs (AMD EPYC).", "The learned potential PET-OMat, finite-difference Hessian to precondition DFT's steps, 7 runs (145 atoms): 2.8 to 3.2 min each on 4 vCPUs (AMD EPYC), summing to 21 min.", "r²SCAN single point, 24 runs (145 atoms, 1 k-point, charged cell): 17 to 38 s each on 16 vCPUs (AMD EPYC), summing to 8.9 min.", "Together these used 18 vCPU-hours."]}}